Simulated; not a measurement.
{"formula": "Ba2MnSi2O7", "space_group": "P-42_1m", "property": "relaxed structure and formation energy", "method": {"name": "r²SCAN+U (U = 1.7 eV on Mn)", "program": "dft", "known_error": "On oxides and halides with a U in our tests, it missed measured formation enthalpies by 0.03 eV per atom and volumes by 1% on average. Its competing phases and elements may have used any of our builds. Put on one zero, their energies agreed within 0.13 meV per atom in nine of ten, but about one magnetic run in fifty ended in another state."}, "notes": ["A learned potential took the relaxation's first steps, and DFT finished it. No distortion of lower symmetry was looked for, except any that an order of spins or orbitals brings, so the crystal may be unstable against one.", "The hull is built from a list of measured and predicted phases of these elements, in the same method. Most of those were relaxed by a learned potential and then loosely by DFT, which in a few left the potential's cell as it was.", "The energies of the metals with a U, and of O₂, F₂ and Cl₂, each have a shift that is fitted to measured formation enthalpies.", "A label such as O1 counts that element's sites, in the structure's order.", "The formation energy is relative to bcc Ba, Mn's fitted energy, diamond Si and O₂'s fitted energy.", "Our list of phases has no other structure of this formula, so none was compared.", "In our tests on oxides of divalent Mn or Ni, the gap in r²SCAN with a U was mostly too narrow, by up to 1.8 eV.", "r²SCAN+U can choose the wrong magnetic order, or give one to a crystal that really has none."], "values": {"formation_energy_eV_per_atom": -3.133, "energy_above_hull_meV_per_atom": 0, "band_gap_eV": 3.45, "gap_is_direct": false, "least_direct_gap_eV": 3.5, "density_g_per_cm3": 4.4, "volume_Å3_per_atom": 15.66, "magnetic_order": "antiferromagnetic", "kind_of_order_is_decided_in_this_method": true, "net_moment_μB_per_formula_unit": 0.0, "dimensions_of_bonding": 3, "is_polar": false, "nearest_neighbours_Å": {"Si–O": 1.6, "Mn–O": 2.05, "Ba–O": 2.69}, "neighbours": {"Ba": "8 O at 2.69 to 2.90 Å", "Mn": "4 O at 2.05 Å [MnO₄ tetrahedron, angles 104 to 122°]", "Si": "4 O (1 at 1.60, 2 at 1.63 and 1 at 1.67 Å) [SiO₄ tetrahedron, angles 103 to 116°]", "O1": "2 Si at 1.67 Å (145° apart) and 2 Ba at 2.79 Å", "O2": "1 Si at 1.60 Å and 3 Ba (1 at 2.69 and 2 at 2.86 Å)", "O3": "1 Si at 1.63 Å, 1 Mn at 2.05 Å (Si–O–Mn 124°) and 2 Ba at 2.73 and 2.90 Å"}, "shortest_distances_of_other_pairs_Å": {"Si–Si": 3.18, "Mn–Si": 3.26, "Ba–Si": 3.36, "Ba–Ba": 3.91}, "lowest_mixture_of_other_formulas": [{"formula": "BaMn2Si2O7", "space_group": "C2/c", "share_of_atoms": 0.5, "formation_energy_eV_per_atom": -2.874, "structure_is_from": "the Materials Project"}, {"formula": "Ba2SiO4", "space_group": "Pnma", "share_of_atoms": 0.292, "formation_energy_eV_per_atom": -3.348, "structure_is_from": "the Materials Project"}, {"formula": "BaSiO3", "space_group": "C2/c", "share_of_atoms": 0.208, "formation_energy_eV_per_atom": -3.331, "structure_is_from": "the Materials Project"}], "energy_above_that_mixture_meV_per_atom": -25}, "structure": {"cell": {"a": 8.354, "c": 5.385}, "sites": [["Ba", "4e", 0.1655, 0.6655, 0.4902], ["Mn", "2a", 0, 0, 0], ["Si", "4e", 0.3652, 0.8652, 0.047], ["O", "2c", 0, 0.5, 0.86], ["O", "4e", 0.3603, 0.8603, 0.7492], ["O", "8f", 0.0768, 0.2006, 0.8158]], "relaxed_in": "r²SCAN+U (U = 1.7 eV on Mn)", "before_relaxation": {"source": "a calculated one from the Open Quantum Materials Database", "space_group": "P-42_1m", "cell": {"a": 8.362, "c": 5.388}, "sites": [["Ba", "4e", 0.165, 0.665, 0.4904], ["Mn", "2a", 0, 0, 0], ["Si", "4e", 0.3646, 0.8646, 0.0484], ["O", "2c", 0, 0.5, 0.8572], ["O", "4e", 0.3601, 0.8601, 0.7487], ["O", "8f", 0.0765, 0.1996, 0.8118]]}}, "notes_on_the_results": {"notes": ["Through its 8 O, Ba shares a face with 1 Ba, edges with 4 Ba and 3 Si, and corners with 4 Mn and 3 Si. Through its 4 O, Mn shares corners with 8 Ba and 4 Si. Through its 4 O, Si shares edges with 3 Ba, and corners with 3 Ba, 2 Mn and 1 Si (Si–O–Si 145°).", "The relaxed crystal is itself among the listed phases, one from OQMD.", "Occupations of the d shells' natural orbitals, out of 1 for each spin, with U = 1.7 eV on Mn: Mn, majority 1.00, 0.99 × 4 and minority 0.09, 0.06 × 2, 0.04, 0.03.", "The band gap is indirect, from R to Γ. The least direct gap lies at Γ."]}, "run_times": {"relaxation_and_ground_state": ["The learned potential PET-OMat, first guess at the structure, which DFT may not use (24 atoms): 17 s on 4 vCPUs (AMD EPYC).", "r²SCAN+U single point, 4 runs (24 atoms, spin-polarised): from 22 s (24 k-points, light settings) to 32 s (32 k-points, light settings) on 4 vCPUs (AMD EPYC), summing to 1.8 min.", "r²SCAN+U single point, 6 runs (spin-polarised): from 10 s (48 atoms, 16 k-points, light settings) to 29 s (24 atoms, 175 k-points) on 16 vCPUs (AMD EPYC), summing to 1.9 min.", "r²SCAN+U relaxation (24 atoms, 24 k-points, spin-polarised, 4 steps): 18 s on 16 vCPUs (AMD EPYC).", "r²SCAN+U single point with band energies, 2 runs (24 atoms, 175 k-points, spin-polarised): 38 s (bands at 22 k-points) and 50 s (bands at 43 k-points) on 16 vCPUs (AMD EPYC).", "Together these used 68 vCPU-minutes."]}}